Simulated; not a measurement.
{"formula": "SrCaSi4", "space_group": "I-4m2", "property": "orbital make-up of the electronic states", "method": {"name": "r²SCAN, with Löwdin's projections of the states", "program": "our DFT code", "known_error": "In our tests on 61 crystals, our DFT code and VASP agreed within 0.05 eV on a centre and 1 point on a share nine times in ten, but another choice of orbitals often changes a share by 10 to 60% of itself, and typically moves a centre by 0.1 eV, or by 0.3 for an early metal's d and 0.7 for a metal's p."}, "notes": ["Our DFT code projects the states on free atoms' orbitals, made orthogonal by Löwdin's method, and our own script averages over energy, so counts and shares are approximate.", "A shell's centre is the mean energy of the middle 80% of its filled states, over all its element's atoms, and its marks are the means around their 10% and 90% points. Its count includes its share of the bonds, so a formally empty shell has one too.", "Energies are from the Fermi level, and states are counted down to −17 eV. A shell may have gaps between its marks, so its centre is a mean and needn't be a level. Weight in a distant band can pull a mark far out, and the centre too.", "Densities of states are of both spins, and are converged to about 5%, except beside narrow peaks and in dips. Those at the Fermi level are averaged over about 0.1 eV, so beside a steep edge they take in its tail.", "The rest of the states lies in shells that aren't named, such as most elements' outer s, or in no orbital, as between the atoms. Most metals' empty p shells aren't projected on, so their neighbours' counts and shares take in part of that weight.", "The empty d shells of Sr and Ca are projected on for the shares, and not for the counts.", "The d shells of Sr and Ca are wide enough to take in part of the neighbours' states, so their weight at the Fermi level can be too high."], "caution": "The crystal's structure or ground state is in some doubt; see the notes after the results.", "values": {"filled_shells": {"Si 3p": {"electrons_per_atom": 3.3, "centre_eV": -3.47, "lower_mark_eV": -7.9, "upper_mark_eV": -0.9}}, "states_at_the_fermi_level_per_eV_per_atom": 0.26, "mean_states_per_eV_per_atom_in_ranges_from_the_fermi_level": {"−1.5 to 0 eV": 0.4, "−0.3 to 0 eV": 0.28, "0 to 0.3 eV": 0.26, "0 to 1.5 eV": 0.33}, "shares_at_the_fermi_level_percent": {"Si 3p": 54, "Sr 4d": 12, "Ca 3d": 11, "the rest": 22}, "states_at_the_fermi_level_per_eV_per_atom_of_its_element": {"Sr 4d": 0.2, "Ca 3d": 0.17, "Si 3p": 0.21}}, "structure": {"cell": {"a": 4.357, "c": 13.663}, "sites": [["Sr", "2a", 0, 0, 0], ["Ca", "2c", 0, 0.5, 0.25], ["Si", "4e", 0, 0, 0.4143], ["Si", "4f", 0, 0.5, 0.6665]], "relaxed_in": "r²SCAN", "starting_structure": "a calculated one from the Alexandria database"}, "ground_state": {"method": "r²SCAN", "program": "our DFT code", "energy_above_hull_meV_per_atom": 24, "magnetic_order": "none"}, "notes_on_the_results": {"notes": ["Within 1.5 eV of the Fermi level the density of states, per eV and atom and averaged over about 0.1 eV, is highest (0.50) at −1.20 eV. Within 1.5 eV of the Fermi level it is lowest (0.21) at +0.45 eV.", "The remaining notes are on the crystal's structure and ground state.", "Another structure of this formula, one from the Materials Project in space group P-3m1, lies 8 meV per atom below the crystal."]}, "run_times": {"this_property": ["Our DFT code, r²SCAN single point with density of states, 2 runs (6 atoms, 9×9×9 k-mesh, 16×16×16 k-mesh for the density of states): 11 to 25 s each on 16 vCPUs (AMD EPYC).", "Of these, the runs added for the analysis of the shells (methods run: r²SCAN) used 2.9 vCPU-minutes.", "Of these, the runs added for the analysis of the Fermi level (methods run: r²SCAN) used 6.7 vCPU-minutes.", "A calculation may also rest on runs that weren't added for it."]}}